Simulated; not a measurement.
{"material": "amorphous Sn₈₀Si₁₂Al₈ oxide", "nominal_atomic_percent": {"Al": 2.7, "O": 66.22, "Si": 4.05, "Sn": 27.03}, "how_its_cells_were_made": "The learned potential PET-MAD-S 1.6 cooled 6 melts of about 99 atoms (starting temperature 3300 to 3600 K) at 72 to 79 K/ps, with its pressure corrected to DFT's, to 45% of their starting temperature, and then to 300 K in a few ps. VASP, in r²SCAN+rVV10 without spin, then relaxed each glass's atoms and volume at 0 K. Springs kept the hot anions from pairing. So fast a quench leaves more disorder than a real glass has, and the composition may really crystallise or unmix.", "cell": "Number 1 of 6. One cell's values scatter about the glass's.", "atoms_in_the_cell": {"Al": 2, "O": 65, "Si": 4, "Sn": 27}, "structure": {"method": "A learned potential's quench, last relaxed in r²SCAN+rVV10 by our DFT code.", "cubic_cell_side_angstrom": 10.704, "positions_angstrom": {"Al": [[6.93, 1.18, 7.9], [5.03, 3.48, 8.98]], "O": [[10.19, 8.05, 6.48], [5.37, 8.28, 5.14], [4.12, 0.88, 3.22], [3.54, 8.27, 10.08], [0.13, 7.68, 3.47], [7.6, 5.07, 0.02], [8.16, 2.58, 7.05], [6.86, 10.44, 3.67], [4.02, 4.95, 8.77], [5.47, 0.38, 9.04], [4.82, 3.35, 2.54], [0.82, 1.21, 10.07], [1.3, 5.74, 6.03], [8.34, 7.95, 4.49], [0.32, 2.78, 1.84], [1.54, 0.76, 2.58], [6.66, 5.95, 3.06], [1.33, 3.95, 8.18], [10.57, 1.2, 7.65], [3.56, 2.34, 8.93], [4.61, 4.3, 5.58], [0.07, 9.58, 8.89], [4.0, 6.75, 6.44], [9.22, 10.14, 0.31], [0.31, 3.33, 5.56], [3.87, 10.64, 0.43], [2.38, 2.89, 3.8], [6.98, 5.59, 5.78], [0.07, 6.61, 0.01], [6.21, 0.25, 6.53], [9.59, 5.53, 4.91], [8.73, 7.85, 9.28], [2.43, 7.09, 1.27], [6.49, 4.46, 8.23], [7.53, 8.25, 6.91], [5.88, 7.31, 8.96], [2.67, 8.98, 3.03], [9.31, 5.4, 7.95], [4.37, 9.29, 7.46], [7.99, 10.63, 8.63], [2.71, 2.49, 1.08], [3.8, 6.25, 3.54], [0.84, 9.46, 0.86], [7.52, 3.46, 2.28], [9.58, 10.2, 3.05], [5.23, 3.25, 0.04], [6.41, 1.03, 1.45], [9.1, 2.11, 4.14], [2.29, 0.09, 8.14], [0.73, 0.07, 5.11], [6.3, 2.49, 4.66], [9.76, 5.29, 2.16], [8.88, 1.62, 1.27], [2.77, 9.0, 5.5], [6.56, 9.21, 0.07], [8.95, 10.38, 5.94], [1.17, 5.1, 3.58], [1.97, 6.6, 8.67], [9.93, 3.78, 10.06], [1.89, 4.72, 10.65], [8.41, 7.61, 1.29], [5.48, 2.38, 7.51], [3.46, 1.24, 5.71], [5.15, 6.15, 0.61], [7.4, 2.12, 9.52]], "Si": [[0.8, 0.33, 8.64], [0.42, 4.82, 4.98], [4.05, 8.36, 6.19], [1.76, 2.41, 2.42]], "Sn": [[7.5, 1.53, 3.18], [1.92, 2.88, 9.87], [3.31, 6.21, 10.33], [7.53, 0.37, 10.62], [5.34, 6.19, 4.68], [7.13, 7.12, 10.46], [4.05, 0.79, 7.57], [8.7, 6.61, 3.04], [10.02, 1.63, 5.8], [6.54, 3.66, 6.29], [5.17, 9.12, 9.33], [4.54, 1.64, 1.27], [8.24, 3.87, 8.95], [1.97, 6.88, 3.21], [10.49, 0.41, 1.58], [6.03, 4.56, 1.47], [9.29, 3.64, 1.33], [4.28, 2.62, 4.36], [10.19, 9.19, 4.64], [0.34, 5.44, 9.22], [2.74, 5.36, 7.27], [10.02, 8.36, 0.06], [2.6, 10.61, 4.28], [6.99, 9.57, 5.38], [8.69, 6.62, 6.34], [9.11, 9.25, 7.79], [2.78, 9.13, 1.05]]}}, "density": {"method": "The volume that VASP's r²SCAN+rVV10 gave after the learned potential's quench.", "known_error": "It was 4% from the measured density (root mean square) in 45 oxide glasses and dense films.", "g_per_cm3": 5.97}, "thermal_conductivity": {"method": "Calculated by the harmonic theory of Allen and Feldman, in r²SCAN+rVV10 without spin, by our plane-wave PAW DFT code. That relaxed the cell's atoms again at its volume, to 0.003 eV/Å, and found its force constants by perturbation theory, at 500 eV and Γ. They were interpolated to 4×4×4 wavevectors, with the long-ranged forces of the Born charges. A mode's diffusivity sums its couplings to the others by the heat flux, and we gave that sum's delta function a Gaussian's standard deviation of 1.2 meV, which is four spacings of the lower half of the modes. The modes have Bose–Einstein statistics, and the structure is frozen at every temperature. Anharmonicity, the long free paths of sound waves, any electrons' heat and a film's interfaces are left out.", "known_error": "It usually reads low, and it failed its check on films. For about 55 bulk oxide glasses at room temperature, it gave a median 0.8 of the measured value, and 0.65 to 1.1 for eight in ten. About a quarter of those were measured as diffusivities, which we multiplied by our own heat capacities. For 19 oxide and nitride films the median was 0.8 too, but that range was 0.5 to 1.6, and it predicted the changes between one laboratory's films no better than assuming none. In–Zn and In–Ga–Zn oxides read 0.45 to 0.75, and no oxide of Hf or Zr could be checked. Other temperatures are nearly unchecked, and the cold values can be much lower still, as Si₃N₄'s was at 100 K.", "at_300_k_w_per_m_k": 0.744, "along_x_y_and_z_at_300_k_w_per_m_k": [0.728, 0.781, 0.724], "by_temperature_w_per_m_k": {"100 K": 0.4, "150 K": 0.537, "200 K": 0.632, "250 K": 0.698, "300 K": 0.744, "400 K": 0.801, "500 K": 0.833, "600 K": 0.852}}, "dielectric_response": {"method": "Perturbation theory in r²SCAN+rVV10 by our DFT code, on a shifted 2×2×2 mesh, with the ions' part from the harmonic modes at Γ. One soft mode can dominate that part in a cell.", "known_error": "These weren't themselves checked against measurements. In 356 oxide cells both constants were a median 2% above those of a method in VASP, whose static constant erred by about 25% against measured oxides. That one was 1.6 to 1.8 times too high for five of nine films with much La or Zr, and only 0.4 to 0.6 of the four highest measured constants, those of Nb₂O₅, SrTa₂O₆, LaLuO₃ and a bismuth borate.", "electronic_dielectric_constant": 4.0, "static_dielectric_constant": 15.1, "mean_born_charges_e": {"Al": 2.95, "O": -2.01, "Si": 3.42, "Sn": 4.11}}, "run_times": ["r²SCAN+rVV10 relaxation, perturbation theory with a field and Allen–Feldman sums in our DFT code (98 atoms): 757 s on 16 vCPUs (AMD EPYC)."]}